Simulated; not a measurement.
{"material": "monolayer WSi₂N₄ on Pd(100)", "family": "contacts to monolayer semiconductors", "design": {"channel": "WSi2N4", "contact": "Pd", "face": "(100)"}, "system": "monolayer WSi₂N₄ on Pd(100)", "channel": "WSi₂N₄", "contact": "Pd", "contact_structure": "fcc", "contact_face": "(100)", "method": "One unstrained sheet on a slab of the contact, relaxed in r²SCAN+rVV10 by our DFT code, with 0.1 eV of Gaussian smearing, from a structure that the learned potential PET-MAD had chosen and relaxed. The free sheet's HSE06 band edges, with spin–orbit shifts from r²SCAN in VASP, are placed by the electrostatic potential at the sheet's innermost atoms. The values are the cells' weighted mean.", "check_against_measurements": {"summary": "Against published spectra of 18 monolayers on clean conductors (such as those of Bruix et al.), hole barriers were 0.20 eV off (root mean square, and 0.64 at worst), and the change from one channel to another 0.13 eV off, while three monolayer transistors' electron barriers (Xing et al. and Liu et al.) were 0.16 to 0.63 eV under the calculated ones. The change from one contact to another is much less sure: in those spectra it was 0.23 eV off, no better than predicting no change (0.20), and in devices, mostly of thicker flakes that were calculated as one sheet, it was 0.34 eV off against 0.42, a gain that rests on one laboratory's series, with only 5 of 14 large calculated changes measured at half their size or more. One more measured contact gave no result, as its relaxation didn't settle. A later comparison, with one spectrum each of MoSSe, WSSe, PtTe₂, phosphorene, arsenene and PbI₂ (such as that of Sakano et al.), was worse: their hole barriers were 0.38 eV off (0.73 for phosphorene), and a change of channel 0.41 eV, against 0.73 for predicting none. Beyond those, only the dichalcogenides of Mo and W, PtSe₂, InSe and GaSe were compared. The other properties, the metallic compounds and most of the other contacts weren't.", "properties": {"electron barrier": {"bar": "missed, with an error of 0.23 eV in a change of contact in spectra, against 0.20 for predicting no change, though it met the bar in devices and, over all the spectra, for a change of channel", "least_change_taken_as_resolved": "0.45 eV"}, "hole barrier": {"bar": "missed, with an error of 0.23 eV in a change of contact in spectra, against 0.20 for predicting no change, though it met the bar in devices and, over all the spectra, for a change of channel", "least_change_taken_as_resolved": "0.45 eV"}}, "failed": {"a barrier's change between two contacts, against spectra": "an error in a change of 0.23 eV, against a bar of 0.40 and 0.20 for predicting no change, though it beat that against devices"}}, "limits": "This is an ideal, clean and static contact to an undoped sheet, unlike a metal that is evaporated straight onto one. The free sheet's edges are moved rigidly, which leaves out the contact's screening of the gap and the mixing of their states. Barriers read from transistors can be far lower. Only pure Fe, Co and Ni have spin, and no charge density wave is looked for, though a contact's free top layer can relax into one. The sheet can shift one thin slab's work function by up to about 0.3 eV.", "definitions": "The electron barrier is the sheet's conduction edge less the Fermi level, and the hole barrier the Fermi level less its valence edge. The spacing is between the two facing planes of atoms. The work of separation parts the two without letting either relax.", "free_sheet": {"structure": "MoSi₂N₄ type (α₁)", "lattice_A": [2.892, 2.892], "ionisation_energy_eV": 5.548, "electron_affinity_eV": 2.854}, "values": {"electron_barrier_eV": 1.098, "hole_barrier_eV": 1.596, "work_function_of_slab_underside_eV": 5.148, "vacuum_level_change_on_adding_sheet_eV": -1.192, "rigid_work_of_separation_J_per_m2": 0.691, "spacing_between_outer_planes_A": 2.538}, "cells": [{"contact_thickness": "5 planes", "contact_strains": [0.0326, -0.0064], "area_A2": 108.64, "weight": 0.5, "values": {"electron_barrier_eV": 1.091, "hole_barrier_eV": 1.603, "work_function_of_slab_underside_eV": 5.139, "vacuum_level_change_on_adding_sheet_eV": -1.191, "rigid_work_of_separation_J_per_m2": 0.687, "spacing_between_outer_planes_A": 2.538}, "largest_force_eV_per_A": 0.016, "structure_from_learned_potential": {"cell_A": [[-4.338, -7.513, 0.0], [10.121, -7.513, 0.0], [0.0, 0.0, 31.089]], "symbols": ["W", "N", "Si", "N", "N", "Si", "N", "W", "N", "Si", "N", "N", "Si", "N", "W", "N", "Si", "N", "N", "Si", "N", "W", "N", "Si", "N", "N", "Si", "N", "W", "N", "Si", "N", "N", "Si", "N", "W", "N", "Si", "N", "N", "Si", "N", "W", "N", "Si", "N", "N", "Si", "N", "W", "N", "Si", "N", "N", "Si", "N", "W", "N", "Si", "N", "N", "Si", "N", "W", "N", "Si", "N", "N", "Si", "N", "W", "N", "Si", "N", "N", "Si", "N", "W", "N", "Si", "N", "N", "Si", "N", "W", "N", "Si", "N", "N", "Si", "N", "W", "N", "Si", "N", "N", "Si", "N", "W", "N", "Si", "N", "N", "Si", "N", "Pd", "Pd", "Pd", "Pd", "Pd", "Pd", "Pd", "Pd", "Pd", "Pd", "Pd", "Pd", "Pd", "Pd", "Pd", "Pd", "Pd", "Pd", "Pd", "Pd", "Pd", "Pd", "Pd", "Pd", "Pd", "Pd", "Pd", "Pd", "Pd", "Pd", "Pd", "Pd", "Pd", "Pd", "Pd", "Pd", "Pd", "Pd", "Pd", "Pd", "Pd", "Pd", "Pd", "Pd", "Pd", "Pd", "Pd", "Pd", "Pd", "Pd", "Pd", "Pd", "Pd", "Pd", "Pd", "Pd", "Pd", "Pd", "Pd", "Pd", "Pd", "Pd", "Pd", "Pd", "Pd", "Pd", "Pd", "Pd", "Pd", "Pd"], "positions_A": [[2.977, -15.444, 20.576], [2.978, -13.776, 21.846], [2.977, -13.779, 23.574], [4.422, -14.613, 24.084], [2.981, -13.77, 19.303], [2.982, -13.777, 17.582], [4.427, -14.619, 17.09], [1.534, -12.939, 20.578], [1.534, -11.272, 21.848], [1.532, -11.274, 23.576], [2.978, -12.108, 24.082], [1.538, -11.268, 19.302], [1.535, -11.261, 17.582], [2.985, -12.102, 17.068], [0.087, -10.438, 20.584], [0.084, -8.769, 21.854], [0.084, -8.77, 23.581], [1.532, -9.604, 24.085], [0.081, -8.772, 19.319], [0.08, -8.766, 17.604], [1.527, -9.587, 17.089], [7.314, -17.953, 20.585], [7.311, -16.282, 21.853], [7.313, -16.283, 23.58], [8.76, -17.117, 24.088], [7.306, -16.289, 19.315], [7.312, -16.29, 17.6], [8.758, -17.117, 17.098], [5.866, -15.447, 20.582], [5.866, -13.776, 21.85], [5.868, -13.779, 23.577], [7.314, -14.613, 24.087], [5.868, -13.775, 19.31], [5.874, -13.789, 17.594], [7.316, -14.626, 17.109], [4.424, -12.939, 20.577], [4.425, -11.271, 21.845], [4.423, -11.274, 23.574], [5.869, -12.108, 24.083], [4.43, -11.268, 19.295], [4.43, -11.267, 17.576], [5.879, -12.118, 17.07], [2.98, -10.436, 20.578], [2.979, -8.768, 21.85], [2.977, -8.77, 23.577], [4.424, -9.604, 24.083], [2.978, -8.768, 19.312], [2.972, -8.754, 17.596], [4.418, -9.59, 17.071], [1.531, -7.933, 20.586], [1.531, -6.264, 21.855], [1.531, -6.265, 23.581], [2.978, -7.1, 24.086], [1.53, -6.262, 19.321], [1.531, -6.266, 17.6], [2.978, -7.089, 17.113], [8.758, -15.448, 20.587], [8.758, -13.778, 21.855], [8.759, -13.779, 23.581], [10.206, -14.613, 24.089], [8.757, -13.777, 19.318], [8.762, -13.792, 17.6], [10.208, -14.616, 17.12], [7.314, -12.942, 20.583], [7.313, -11.271, 21.848], [7.314, -11.274, 23.576], [8.76, -12.108, 24.086], [7.319, -11.274, 19.301], [7.323, -11.281, 17.586], [8.767, -12.125, 17.079], [5.871, -10.436, 20.576], [5.87, -8.767, 21.846], [5.869, -8.77, 23.574], [7.314, -9.604, 24.084], [5.869, -8.768, 19.302], [5.867, -8.759, 17.586], [7.31, -9.607, 17.069], [4.425, -7.93, 20.579], [4.426, -6.263, 21.85], [4.424, -6.265, 23.577], [5.87, -7.1, 24.083], [4.427, -6.256, 19.31], [4.425, -6.257, 17.586], [5.872, -7.092, 17.092], [2.978, -5.428, 20.585], [2.977, -3.759, 21.853], [2.977, -3.761, 23.58], [4.424, -4.595, 24.085], [2.979, -3.76, 19.314], [2.979, -3.76, 17.595], [4.428, -4.584, 17.085], [10.206, -12.943, 20.587], [10.204, -11.272, 21.853], [10.205, -11.274, 23.58], [11.652, -12.108, 24.088], [10.204, -11.275, 19.31], [10.21, -11.285, 17.592], [11.657, -12.112, 17.098], [8.76, -10.438, 20.581], [8.758, -8.767, 21.848], [8.759, -8.77, 23.577], [10.205, -9.604, 24.086], [8.757, -8.773, 19.305], [8.761, -8.772, 17.59], [10.202, -9.615, 17.077], [-1.538, -8.038, 14.619], [-1.059, -5.333, 14.687], [-0.467, -2.656, 14.677], [0.003, 0.029, 14.62], [1.26, -8.614, 14.662], [1.737, -5.906, 14.628], [2.294, -3.22, 14.626], [3.471, -11.821, 14.708], [4.068, -9.154, 14.708], [4.526, -6.463, 14.613], [5.046, -3.791, 14.658], [6.264, -12.308, 14.704], [6.866, -9.642, 14.704], [7.323, -6.97, 14.617], [1.136, -1.61, 12.733], [-2.685, -6.44, 12.733], [7.953, -11.27, 12.733], [8.469, -8.587, 12.733], [-0.413, -9.66, 12.733], [0.103, -6.977, 12.733], [0.62, -4.293, 12.733], [6.197, -5.367, 12.733], [2.375, -10.197, 12.733], [2.892, -7.513, 12.733], [3.408, -4.83, 12.733], [4.648, -13.416, 12.733], [5.164, -10.733, 12.733], [5.68, -8.05, 12.733], [-0.516, -2.683, 10.816], [10.122, -7.513, 10.816], [6.3, -12.343, 10.816], [6.816, -9.66, 10.816], [2.272, -3.22, 10.816], [-1.549, -8.05, 10.816], [-1.033, -5.367, 10.816], [4.544, -6.44, 10.816], [5.061, -3.757, 10.816], [1.239, -8.587, 10.816], [1.756, -5.903, 10.816], [7.333, -6.977, 10.816], [3.512, -11.806, 10.816], [4.028, -9.123, 10.816], [7.953, -11.27, 8.898], [8.469, -8.587, 8.898], [4.648, -13.416, 8.898], [5.164, -10.733, 8.898], [0.62, -4.293, 8.898], [1.136, -1.61, 8.898], [-2.685, -6.44, 8.898], [2.892, -7.513, 8.898], [3.408, -4.83, 8.898], [-0.413, -9.66, 8.898], [0.103, -6.977, 8.898], [5.68, -8.05, 8.898], [6.197, -5.367, 8.898], [2.375, -10.197, 8.898], [6.3, -12.343, 7.0], [6.816, -9.66, 7.0], [7.333, -6.977, 7.0], [3.512, -11.806, 7.0], [-1.033, -5.367, 7.0], [-0.516, -2.683, 7.0], [10.122, -7.513, 7.0], [1.239, -8.587, 7.0], [1.756, -5.903, 7.0], [2.272, -3.22, 7.0], [-1.549, -8.05, 7.0], [4.028, -9.123, 7.0], [4.544, -6.44, 7.0], [5.061, -3.757, 7.0]]}, "structure_after_dft": {"cell_A": [[-4.338, -7.513, 0.0], [10.121, -7.513, 0.0], [0.0, 0.0, 31.089]], "symbols": ["W", "N", "Si", "N", "N", "Si", "N", "W", "N", "Si", "N", "N", "Si", "N", "W", "N", "Si", "N", "N", "Si", "N", "W", "N", "Si", "N", "N", "Si", "N", "W", "N", "Si", "N", "N", "Si", "N", "W", "N", "Si", "N", "N", "Si", "N", "W", "N", "Si", "N", "N", "Si", "N", "W", "N", "Si", "N", "N", "Si", "N", "W", "N", "Si", "N", "N", "Si", "N", "W", "N", "Si", "N", "N", "Si", "N", "W", "N", "Si", "N", "N", "Si", "N", "W", "N", "Si", "N", "N", "Si", "N", "W", "N", "Si", "N", "N", "Si", "N", "W", "N", "Si", "N", "N", "Si", "N", "W", "N", "Si", "N", "N", "Si", "N", "Pd", "Pd", "Pd", "Pd", "Pd", "Pd", "Pd", "Pd", "Pd", "Pd", "Pd", "Pd", "Pd", "Pd", "Pd", "Pd", "Pd", "Pd", "Pd", "Pd", "Pd", "Pd", "Pd", "Pd", "Pd", "Pd", "Pd", "Pd", "Pd", "Pd", "Pd", "Pd", "Pd", "Pd", "Pd", "Pd", "Pd", "Pd", "Pd", "Pd", "Pd", "Pd", "Pd", "Pd", "Pd", "Pd", "Pd", "Pd", "Pd", "Pd", "Pd", "Pd", "Pd", "Pd", "Pd", "Pd", "Pd", "Pd", "Pd", "Pd", "Pd", "Pd", "Pd", "Pd", "Pd", "Pd", "Pd", "Pd", "Pd", "Pd"], "positions_A": [[2.96, -15.461, 20.596], [2.962, -13.792, 21.847], [2.961, -13.793, 23.582], [4.406, -14.628, 24.077], [2.962, -13.789, 19.341], [2.962, -13.794, 17.604], [4.408, -14.636, 17.14], [1.516, -12.957, 20.596], [1.518, -11.289, 21.849], [1.516, -11.289, 23.584], [2.962, -12.124, 24.076], [1.518, -11.287, 19.343], [1.514, -11.28, 17.606], [2.964, -12.119, 17.118], [0.069, -10.455, 20.603], [0.068, -8.786, 21.855], [0.068, -8.785, 23.589], [1.516, -9.62, 24.079], [0.066, -8.788, 19.358], [0.064, -8.782, 17.625], [1.51, -9.607, 17.14], [7.297, -17.97, 20.606], [7.295, -16.298, 21.855], [7.297, -16.298, 23.589], [8.744, -17.132, 24.083], [7.293, -16.303, 19.356], [7.294, -16.303, 17.625], [8.739, -17.131, 17.148], [5.85, -15.464, 20.601], [5.85, -13.793, 21.85], [5.852, -13.793, 23.585], [7.296, -14.628, 24.082], [5.852, -13.792, 19.348], [5.854, -13.803, 17.613], [7.298, -14.639, 17.151], [4.406, -12.957, 20.595], [4.408, -11.288, 21.846], [4.407, -11.289, 23.581], [5.852, -12.124, 24.077], [4.41, -11.287, 19.336], [4.409, -11.286, 17.6], [5.858, -12.131, 17.116], [2.962, -10.454, 20.596], [2.963, -8.785, 21.85], [2.961, -8.784, 23.584], [4.407, -9.62, 24.076], [2.961, -8.785, 19.349], [2.956, -8.774, 17.615], [4.402, -9.611, 17.119], [1.514, -7.95, 20.604], [1.515, -6.281, 21.855], [1.515, -6.28, 23.588], [2.962, -7.115, 24.079], [1.513, -6.279, 19.356], [1.512, -6.282, 17.618], [2.959, -7.109, 17.155], [8.742, -15.465, 20.606], [8.742, -13.794, 21.855], [8.743, -13.794, 23.589], [10.19, -14.628, 24.083], [8.742, -13.794, 19.356], [8.743, -13.804, 17.62], [10.188, -14.632, 17.162], [7.297, -12.959, 20.601], [7.296, -11.288, 21.85], [7.298, -11.289, 23.585], [8.742, -12.124, 24.081], [7.299, -11.29, 19.343], [7.302, -11.295, 17.61], [8.746, -12.134, 17.132], [5.853, -10.454, 20.595], [5.853, -8.784, 21.847], [5.853, -8.784, 23.582], [7.297, -9.619, 24.078], [5.852, -8.786, 19.343], [5.85, -8.779, 17.61], [7.294, -9.623, 17.117], [4.407, -7.948, 20.597], [4.409, -6.28, 21.85], [4.407, -6.28, 23.584], [5.854, -7.115, 24.076], [4.407, -6.276, 19.347], [4.405, -6.275, 17.607], [5.853, -7.113, 17.141], [2.961, -5.446, 20.603], [2.961, -3.777, 21.855], [2.961, -3.776, 23.588], [4.408, -4.61, 24.079], [2.96, -3.776, 19.354], [2.958, -3.774, 17.619], [4.406, -4.601, 17.139], [10.189, -12.96, 20.605], [10.188, -11.29, 21.855], [10.189, -11.289, 23.589], [11.636, -12.124, 24.082], [10.188, -11.291, 19.353], [10.19, -11.296, 17.62], [11.635, -12.124, 17.148], [8.743, -10.455, 20.601], [8.741, -8.784, 21.85], [8.743, -8.784, 23.585], [10.188, -9.619, 24.082], [8.741, -8.789, 19.348], [8.742, -8.788, 17.617], [10.185, -9.627, 17.131], [-1.556, -8.046, 14.563], [-1.036, -5.359, 14.612], [-0.488, -2.672, 14.61], [-0.002, 0.017, 14.565], [1.228, -8.598, 14.59], [1.753, -5.912, 14.586], [2.293, -3.226, 14.58], [3.502, -11.812, 14.636], [4.024, -9.132, 14.627], [4.538, -6.448, 14.579], [5.064, -3.774, 14.599], [6.293, -12.33, 14.632], [6.832, -9.649, 14.633], [7.328, -6.967, 14.577], [1.136, -1.61, 12.684], [-2.685, -6.44, 12.684], [7.953, -11.27, 12.684], [8.469, -8.587, 12.684], [-0.413, -9.66, 12.684], [0.103, -6.977, 12.684], [0.62, -4.293, 12.684], [6.197, -5.367, 12.684], [2.375, -10.197, 12.684], [2.892, -7.513, 12.684], [3.408, -4.83, 12.684], [4.648, -13.416, 12.684], [5.164, -10.733, 12.684], [5.68, -8.05, 12.684], [-0.516, -2.683, 10.793], [10.122, -7.513, 10.793], [6.3, -12.343, 10.793], [6.816, -9.66, 10.793], [2.272, -3.22, 10.793], [-1.549, -8.05, 10.793], [-1.033, -5.367, 10.793], [4.544, -6.44, 10.793], [5.061, -3.757, 10.793], [1.239, -8.587, 10.793], [1.756, -5.903, 10.793], [7.333, -6.977, 10.793], [3.512, -11.806, 10.793], [4.028, -9.123, 10.793], [7.953, -11.27, 8.902], [8.469, -8.587, 8.902], [4.648, -13.416, 8.902], [5.164, -10.733, 8.902], [0.62, -4.293, 8.902], [1.136, -1.61, 8.902], [-2.685, -6.44, 8.902], [2.892, -7.513, 8.902], [3.408, -4.83, 8.902], [-0.413, -9.66, 8.902], [0.103, -6.977, 8.902], [5.68, -8.05, 8.902], [6.197, -5.367, 8.902], [2.375, -10.197, 8.902], [6.3, -12.343, 7.015], [6.816, -9.66, 7.015], [7.333, -6.977, 7.015], [3.512, -11.806, 7.015], [-1.033, -5.367, 7.015], [-0.516, -2.683, 7.015], [10.122, -7.513, 7.015], [1.239, -8.587, 7.015], [1.756, -5.903, 7.015], [2.272, -3.22, 7.015], [-1.549, -8.05, 7.015], [4.028, -9.123, 7.015], [4.544, -6.44, 7.015], [5.061, -3.757, 7.015]]}}, {"contact_thickness": "6 planes", "contact_strains": [0.0326, -0.0064], "area_A2": 108.64, "weight": 0.5, "values": {"electron_barrier_eV": 1.106, "hole_barrier_eV": 1.588, "work_function_of_slab_underside_eV": 5.156, "vacuum_level_change_on_adding_sheet_eV": -1.193, "rigid_work_of_separation_J_per_m2": 0.694, "spacing_between_outer_planes_A": 2.539}, "largest_force_eV_per_A": 0.018, "structure_from_learned_potential": {"cell_A": [[-4.338, -7.513, 0.0], [10.121, -7.513, 0.0], [0.0, 0.0, 33.012]], "symbols": ["W", "N", "Si", "N", "N", "Si", "N", "W", "N", "Si", "N", "N", "Si", "N", "W", "N", "Si", "N", "N", "Si", "N", "W", "N", "Si", "N", "N", "Si", "N", "W", "N", "Si", "N", "N", "Si", "N", "W", "N", "Si", "N", "N", "Si", "N", "W", "N", "Si", "N", "N", "Si", "N", "W", "N", "Si", "N", "N", "Si", "N", "W", "N", "Si", "N", "N", "Si", "N", "W", "N", "Si", "N", "N", "Si", "N", "W", "N", "Si", "N", "N", "Si", "N", "W", "N", "Si", "N", "N", "Si", "N", "W", "N", "Si", "N", "N", "Si", "N", "W", "N", "Si", "N", "N", "Si", "N", "W", "N", "Si", "N", "N", "Si", "N", "Pd", "Pd", "Pd", "Pd", "Pd", "Pd", "Pd", "Pd", "Pd", "Pd", "Pd", "Pd", "Pd", "Pd", "Pd", "Pd", "Pd", "Pd", "Pd", "Pd", "Pd", "Pd", "Pd", "Pd", "Pd", "Pd", "Pd", "Pd", "Pd", "Pd", "Pd", "Pd", "Pd", "Pd", "Pd", "Pd", "Pd", "Pd", "Pd", "Pd", "Pd", "Pd", "Pd", "Pd", "Pd", "Pd", "Pd", "Pd", "Pd", "Pd", "Pd", "Pd", "Pd", "Pd", "Pd", "Pd", "Pd", "Pd", "Pd", "Pd", "Pd", "Pd", "Pd", "Pd", "Pd", "Pd", "Pd", "Pd", "Pd", "Pd", "Pd", "Pd", "Pd", "Pd", "Pd", "Pd", "Pd", "Pd", "Pd", "Pd", "Pd", "Pd", "Pd", "Pd"], "positions_A": [[2.976, -15.445, 22.498], [2.977, -13.776, 23.767], [2.976, -13.779, 25.496], [4.421, -14.613, 26.005], [2.98, -13.77, 21.224], [2.981, -13.777, 19.503], [4.426, -14.62, 19.012], [1.533, -12.939, 22.5], [1.534, -11.272, 23.77], [1.531, -11.274, 25.498], [2.978, -12.109, 26.003], [1.537, -11.268, 21.225], [1.534, -11.261, 19.504], [2.984, -12.102, 18.99], [0.086, -10.439, 22.506], [0.083, -8.769, 23.777], [0.083, -8.77, 25.504], [1.531, -9.604, 26.007], [0.08, -8.772, 21.242], [0.08, -8.766, 19.526], [1.527, -9.587, 19.012], [7.313, -17.954, 22.508], [7.309, -16.283, 23.776], [7.312, -16.284, 25.503], [8.759, -17.118, 26.011], [7.306, -16.29, 21.238], [7.312, -16.291, 19.522], [8.757, -17.118, 19.022], [5.866, -15.448, 22.504], [5.865, -13.777, 23.771], [5.867, -13.779, 25.499], [7.312, -14.613, 26.01], [5.868, -13.775, 21.232], [5.873, -13.79, 19.516], [7.316, -14.627, 19.031], [4.424, -12.939, 22.498], [4.424, -11.271, 23.766], [4.422, -11.274, 25.495], [5.868, -12.109, 26.004], [4.429, -11.268, 21.217], [4.429, -11.268, 19.497], [5.878, -12.118, 18.992], [2.98, -10.436, 22.5], [2.978, -8.768, 23.772], [2.977, -8.77, 25.499], [4.424, -9.605, 26.004], [2.977, -8.768, 21.234], [2.972, -8.755, 19.518], [4.417, -9.59, 18.993], [1.53, -7.934, 22.509], [1.53, -6.265, 23.778], [1.53, -6.266, 25.504], [2.978, -7.1, 26.008], [1.529, -6.262, 21.244], [1.53, -6.267, 19.524], [2.977, -7.089, 19.036], [8.757, -15.449, 22.51], [8.756, -13.778, 23.777], [8.758, -13.78, 25.504], [10.205, -14.613, 26.012], [8.756, -13.778, 21.241], [8.761, -13.792, 19.523], [10.208, -14.616, 19.043], [7.313, -12.943, 22.505], [7.312, -11.272, 23.77], [7.313, -11.274, 25.498], [8.758, -12.108, 26.009], [7.318, -11.274, 21.223], [7.322, -11.282, 19.508], [8.766, -12.126, 19.002], [5.87, -10.436, 22.497], [5.869, -8.767, 23.767], [5.868, -8.77, 25.495], [7.313, -9.604, 26.005], [5.868, -8.768, 21.224], [5.867, -8.759, 19.507], [7.31, -9.608, 18.992], [4.424, -7.931, 22.501], [4.425, -6.263, 23.772], [4.423, -6.266, 25.499], [5.87, -7.1, 26.004], [4.426, -6.256, 21.232], [4.424, -6.257, 19.509], [5.871, -7.092, 19.013], [2.978, -5.429, 22.508], [2.976, -3.76, 23.776], [2.976, -3.761, 25.503], [4.424, -4.595, 26.007], [2.978, -3.761, 21.237], [2.978, -3.76, 19.517], [4.428, -4.584, 19.008], [10.205, -12.944, 22.51], [10.203, -11.273, 23.775], [10.204, -11.274, 25.502], [11.651, -12.108, 26.01], [10.204, -11.276, 21.233], [10.209, -11.285, 19.515], [11.656, -12.113, 19.021], [8.759, -10.439, 22.503], [8.756, -8.768, 23.77], [8.758, -8.77, 25.498], [10.204, -9.604, 26.009], [8.757, -8.774, 21.227], [8.761, -8.772, 19.512], [10.202, -9.616, 19.0], [-1.537, -8.039, 16.539], [-1.06, -5.334, 16.608], [-0.466, -2.657, 16.598], [0.003, 0.028, 16.541], [1.262, -8.614, 16.582], [1.736, -5.905, 16.549], [2.293, -3.221, 16.546], [3.47, -11.82, 16.628], [4.07, -9.154, 16.628], [4.525, -6.463, 16.534], [5.045, -3.79, 16.578], [6.263, -12.309, 16.624], [6.868, -9.643, 16.624], [7.323, -6.97, 16.537], [1.136, -1.61, 14.655], [-2.685, -6.44, 14.655], [7.953, -11.27, 14.655], [8.469, -8.587, 14.655], [-0.413, -9.66, 14.655], [0.103, -6.977, 14.655], [0.62, -4.293, 14.655], [6.197, -5.367, 14.655], [2.375, -10.197, 14.655], [2.892, -7.513, 14.655], [3.408, -4.83, 14.655], [4.648, -13.416, 14.655], [5.164, -10.733, 14.655], [5.68, -8.05, 14.655], [-0.516, -2.683, 12.737], [10.122, -7.513, 12.737], [6.3, -12.343, 12.737], [6.816, -9.66, 12.737], [2.272, -3.22, 12.737], [-1.549, -8.05, 12.737], [-1.033, -5.367, 12.737], [4.544, -6.44, 12.737], [5.061, -3.757, 12.737], [1.239, -8.587, 12.737], [1.756, -5.903, 12.737], [7.333, -6.977, 12.737], [3.512, -11.806, 12.737], [4.028, -9.123, 12.737], [7.953, -11.27, 10.814], [8.469, -8.587, 10.814], [4.648, -13.416, 10.814], [5.164, -10.733, 10.814], [0.62, -4.293, 10.814], [1.136, -1.61, 10.814], [-2.685, -6.44, 10.814], [2.892, -7.513, 10.814], [3.408, -4.83, 10.814], [-0.413, -9.66, 10.814], [0.103, -6.977, 10.814], [5.68, -8.05, 10.814], [6.197, -5.367, 10.814], [2.375, -10.197, 10.814], [6.3, -12.343, 8.897], [6.816, -9.66, 8.897], [7.333, -6.977, 8.897], [3.512, -11.806, 8.897], [-1.033, -5.367, 8.897], [-0.516, -2.683, 8.897], [10.122, -7.513, 8.897], [1.239, -8.587, 8.897], [1.756, -5.903, 8.897], [2.272, -3.22, 8.897], [-1.549, -8.05, 8.897], [4.028, -9.123, 8.897], [4.544, -6.44, 8.897], [5.061, -3.757, 8.897], [4.648, -13.416, 7.0], [5.164, -10.733, 7.0], [5.68, -8.05, 7.0], [6.197, -5.367, 7.0], [-2.685, -6.44, 7.0], [7.953, -11.27, 7.0], [8.469, -8.587, 7.0], [-0.413, -9.66, 7.0], [0.103, -6.977, 7.0], [0.62, -4.293, 7.0], [1.136, -1.61, 7.0], [2.375, -10.197, 7.0], [2.892, -7.513, 7.0], [3.408, -4.83, 7.0]]}, "structure_after_dft": {"cell_A": [[-4.338, -7.513, 0.0], [10.121, -7.513, 0.0], [0.0, 0.0, 33.012]], "symbols": ["W", "N", "Si", "N", "N", "Si", "N", "W", "N", "Si", "N", "N", "Si", "N", "W", "N", "Si", "N", "N", "Si", "N", "W", "N", "Si", "N", "N", "Si", "N", "W", "N", "Si", "N", "N", "Si", "N", "W", "N", "Si", "N", "N", "Si", "N", "W", "N", "Si", "N", "N", "Si", "N", "W", "N", "Si", "N", "N", "Si", "N", "W", "N", "Si", "N", "N", "Si", "N", "W", "N", "Si", "N", "N", "Si", "N", "W", "N", "Si", "N", "N", "Si", "N", "W", "N", "Si", "N", "N", "Si", "N", "W", "N", "Si", "N", "N", "Si", "N", "W", "N", "Si", "N", "N", "Si", "N", "W", "N", "Si", "N", "N", "Si", "N", "Pd", "Pd", "Pd", "Pd", "Pd", "Pd", "Pd", "Pd", "Pd", "Pd", "Pd", "Pd", "Pd", "Pd", "Pd", "Pd", "Pd", "Pd", "Pd", "Pd", "Pd", "Pd", "Pd", "Pd", "Pd", "Pd", "Pd", "Pd", "Pd", "Pd", "Pd", "Pd", "Pd", "Pd", "Pd", "Pd", "Pd", "Pd", "Pd", "Pd", "Pd", "Pd", "Pd", "Pd", "Pd", "Pd", "Pd", "Pd", "Pd", "Pd", "Pd", "Pd", "Pd", "Pd", "Pd", "Pd", "Pd", "Pd", "Pd", "Pd", "Pd", "Pd", "Pd", "Pd", "Pd", "Pd", "Pd", "Pd", "Pd", "Pd", "Pd", "Pd", "Pd", "Pd", "Pd", "Pd", "Pd", "Pd", "Pd", "Pd", "Pd", "Pd", "Pd", "Pd"], "positions_A": [[2.959, -15.462, 22.516], [2.961, -13.792, 23.767], [2.96, -13.793, 25.501], [4.405, -14.628, 25.998], [2.961, -13.789, 21.261], [2.961, -13.794, 19.523], [4.408, -14.637, 19.06], [1.515, -12.957, 22.516], [1.517, -11.289, 23.77], [1.515, -11.289, 25.504], [2.961, -12.124, 25.996], [1.517, -11.287, 21.263], [1.513, -11.281, 19.526], [2.963, -12.119, 19.038], [0.069, -10.456, 22.524], [0.068, -8.786, 23.776], [0.068, -8.785, 25.51], [1.515, -9.62, 26.0], [0.065, -8.788, 21.279], [0.063, -8.782, 19.547], [1.509, -9.607, 19.06], [7.296, -17.97, 22.527], [7.294, -16.299, 23.776], [7.296, -16.298, 25.51], [8.743, -17.133, 26.004], [7.293, -16.304, 21.278], [7.294, -16.304, 19.547], [8.738, -17.131, 19.069], [5.849, -15.464, 22.522], [5.849, -13.793, 23.771], [5.851, -13.794, 25.505], [7.296, -14.628, 26.002], [5.851, -13.792, 21.268], [5.854, -13.803, 19.534], [7.297, -14.64, 19.072], [4.406, -12.957, 22.515], [4.407, -11.288, 23.766], [4.406, -11.289, 25.501], [5.851, -12.124, 25.997], [4.409, -11.287, 21.256], [4.408, -11.286, 19.52], [5.857, -12.132, 19.036], [2.962, -10.454, 22.516], [2.962, -8.785, 23.77], [2.961, -8.785, 25.504], [4.407, -9.62, 25.996], [2.96, -8.785, 21.27], [2.955, -8.775, 19.536], [4.401, -9.611, 19.039], [1.514, -7.95, 22.524], [1.514, -6.281, 23.776], [1.514, -6.281, 25.51], [2.961, -7.116, 26.0], [1.512, -6.28, 21.277], [1.511, -6.282, 19.539], [2.958, -7.11, 19.076], [8.741, -15.465, 22.527], [8.741, -13.794, 23.776], [8.742, -13.794, 25.51], [10.189, -14.628, 26.004], [8.741, -13.794, 21.277], [8.743, -13.804, 19.542], [10.187, -14.632, 19.083], [7.296, -12.959, 22.522], [7.295, -11.289, 23.77], [7.297, -11.289, 25.505], [8.742, -12.124, 26.002], [7.298, -11.29, 21.263], [7.301, -11.296, 19.53], [8.746, -12.135, 19.053], [5.852, -10.454, 22.515], [5.852, -8.784, 23.767], [5.852, -8.785, 25.502], [7.297, -9.62, 25.998], [5.852, -8.786, 21.263], [5.849, -8.779, 19.53], [7.294, -9.623, 19.037], [4.406, -7.948, 22.517], [4.409, -6.28, 23.77], [4.407, -6.28, 25.504], [5.853, -7.115, 25.996], [4.406, -6.276, 21.267], [4.404, -6.275, 19.527], [5.852, -7.114, 19.061], [2.96, -5.446, 22.524], [2.96, -3.777, 23.776], [2.96, -3.776, 25.509], [4.407, -4.611, 25.999], [2.959, -3.777, 21.275], [2.957, -3.775, 19.54], [4.405, -4.601, 19.06], [10.188, -12.96, 22.526], [10.187, -11.29, 23.776], [10.188, -11.29, 25.51], [11.635, -12.124, 26.004], [10.187, -11.292, 21.274], [10.19, -11.297, 19.541], [11.634, -12.124, 19.07], [8.742, -10.456, 22.522], [8.74, -8.784, 23.771], [8.742, -8.785, 25.506], [10.187, -9.619, 26.002], [8.741, -8.79, 21.268], [8.742, -8.789, 19.538], [10.184, -9.627, 19.053], [-1.556, -8.045, 16.483], [-1.034, -5.359, 16.532], [-0.488, -2.671, 16.529], [-0.002, 0.018, 16.485], [1.227, -8.599, 16.51], [1.753, -5.912, 16.506], [2.293, -3.226, 16.499], [3.504, -11.812, 16.556], [4.021, -9.132, 16.548], [4.538, -6.449, 16.499], [5.065, -3.775, 16.518], [6.296, -12.33, 16.553], [6.83, -9.648, 16.553], [7.327, -6.967, 16.498], [1.136, -1.61, 14.601], [-2.685, -6.44, 14.601], [7.953, -11.27, 14.601], [8.469, -8.587, 14.601], [-0.413, -9.66, 14.601], [0.103, -6.977, 14.601], [0.62, -4.293, 14.601], [6.197, -5.367, 14.601], [2.375, -10.197, 14.601], [2.892, -7.513, 14.601], [3.408, -4.83, 14.601], [4.648, -13.416, 14.601], [5.164, -10.733, 14.601], [5.68, -8.05, 14.601], [-0.516, -2.683, 12.707], [10.122, -7.513, 12.707], [6.3, -12.343, 12.707], [6.816, -9.66, 12.707], [2.272, -3.22, 12.707], [-1.549, -8.05, 12.707], [-1.033, -5.367, 12.707], [4.544, -6.44, 12.707], [5.061, -3.757, 12.707], [1.239, -8.587, 12.707], [1.756, -5.903, 12.707], [7.333, -6.977, 12.707], [3.512, -11.806, 12.707], [4.028, -9.123, 12.707], [7.953, -11.27, 10.81], [8.469, -8.587, 10.81], [4.648, -13.416, 10.81], [5.164, -10.733, 10.81], [0.62, -4.293, 10.81], [1.136, -1.61, 10.81], [-2.685, -6.44, 10.81], [2.892, -7.513, 10.81], [3.408, -4.83, 10.81], [-0.413, -9.66, 10.81], [0.103, -6.977, 10.81], [5.68, -8.05, 10.81], [6.197, -5.367, 10.81], [2.375, -10.197, 10.81], [6.3, -12.343, 8.917], [6.816, -9.66, 8.917], [7.333, -6.977, 8.917], [3.512, -11.806, 8.917], [-1.033, -5.367, 8.917], [-0.516, -2.683, 8.917], [10.122, -7.513, 8.917], [1.239, -8.587, 8.917], [1.756, -5.903, 8.917], [2.272, -3.22, 8.917], [-1.549, -8.05, 8.917], [4.028, -9.123, 8.917], [4.544, -6.44, 8.917], [5.061, -3.757, 8.917], [4.648, -13.416, 7.027], [5.164, -10.733, 7.027], [5.68, -8.05, 7.027], [6.197, -5.367, 7.027], [-2.685, -6.44, 7.027], [7.953, -11.27, 7.027], [8.469, -8.587, 7.027], [-0.413, -9.66, 7.027], [0.103, -6.977, 7.027], [0.62, -4.293, 7.027], [1.136, -1.61, 7.027], [2.375, -10.197, 7.027], [2.892, -7.513, 7.027], [3.408, -4.83, 7.027]]}}], "run_times": ["starting structure from the learned potential PET-MAD, 2 runs (175 to 189 atoms): 188 to 206 s each on 16 vCPUs (AMD EPYC).", "r²SCAN+rVV10 relaxation in our DFT code, 2 runs (175 to 189 atoms): 1,165 to 1,800 s each on 60 vCPUs (AMD EPYC, Intel Xeon).", "r²SCAN+rVV10 single point in our DFT code, 2 runs (175 to 189 atoms): 361 to 395 s each on 60 vCPUs (Intel Xeon).", "r²SCAN+rVV10 single points on the whole and its two parts in our DFT code, 2 runs (175 to 189 atoms): 296 to 389 s each on 60 vCPUs (AMD EPYC, Intel Xeon)."]}